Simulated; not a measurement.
{"formula": "Ni2PdTe3", "space_group": "P2_1/m", "property": "electric field gradients and quadrupole couplings", "method": {"name": "r²SCAN+rVV10", "program": "our DFT code", "known_error": "In our tests on 74 crystals, 83 quadrupole couplings of various elements lay typically 10% from the measured ones, and within 25% four times in five, though small ones can be far off."}, "notes": ["The gradients are for atoms at rest. Vzz is the tensor's principal value of largest size. A coupling is the size of eQVzz/h, for the isotope's tabulated quadrupole moment Q (Stone, IAEA, INDC(NDS)-0833, 2021). A site's number counts its element's sites in the structure's order.", "Spin–orbit coupling is left out, which can move the gradients at and beside Te. In our tests it moved some heavy elements' by next to nothing, and Bi's in Bi₂Se₃ by over half.", "The gradient at Pd is what is left of large parts that cancel. In our repeats of gradients over 0.3 × 10²¹ V/m² that passed our other checks, our DFT code's and VASP's sizes differed by over a quarter at 3 of 36 sites of Pd and 12 of 55 of Pt."], "caution": "Some of these results are doubtful; see the notes after them.", "values": {"sites": {"Ni1": {"Vzz_1e21_V_per_m2": 1.8, "asymmetry": 0.44, "Vzz_axis": "at 66° to its shortest bond (to Te)", "isotope": "61Ni", "quadrupole_coupling_size_MHz": 7.03, "highest_NQR_line_MHz": 3.63}, "Ni2": {"Vzz_1e21_V_per_m2": 3.77, "asymmetry": 0.62, "Vzz_axis": "at 39° to its shortest bond (to Te)", "isotope": "61Ni", "quadrupole_coupling_size_MHz": 14.8, "highest_NQR_line_MHz": 7.83}, "Pd": {"Vzz_1e21_V_per_m2": -3.66, "asymmetry": 0.03, "isotope": "105Pd", "quadrupole_coupling_size_MHz": 58.4, "highest_NQR_line_MHz": 17.5}, "Te1": {"Vzz_1e21_V_per_m2": -12.4, "asymmetry": 0.86}, "Te2": {"Vzz_1e21_V_per_m2": -17.7, "asymmetry": 0.52}, "Te3": {"Vzz_1e21_V_per_m2": 9.11, "asymmetry": 0.77}}}, "structure": {"cell": {"a": 7.277, "b": 3.738, "c": 9.634, "beta": 103.02}, "sites": [["Ni", "2e", 0.044, 0.25, 0.4196], ["Ni", "2e", 0.6139, 0.25, 0.1042], ["Pd", "2e", 0.2175, 0.25, 0.6985], ["Te", "2e", 0.585, 0.25, 0.8432], ["Te", "2e", 0.7293, 0.25, 0.5045], ["Te", "2e", 0.9618, 0.25, 0.1576]], "relaxed_in": "r²SCAN+rVV10", "starting_structure": "a calculated one from the Alexandria database"}, "ground_state": {"method": "r²SCAN+rVV10", "program": "our DFT code", "energy_above_hull_meV_per_atom": 51, "magnetic_order": "none"}, "notes_on_the_results": {"notes": ["By Löwdin's projections, Ni1's d orbitals hold 8.92 electrons, and dxy + dx²−y² − (dxz + dyz)/2 − dz² is +0.03, with z along the axis of Vzz; Ni2's d orbitals hold 8.91 electrons, and dxy + dx²−y² − (dxz + dyz)/2 − dz² is +0.15, with z along the axis of Vzz. These counts move charge from anions to cations, so they compare only between sites with like neighbours, and to about 0.03 electron. A positive imbalance makes Vzz more positive, but uneven p orbitals, which aren't counted, often outweigh it.", "The gradient at Ni1 and Ni2 is less sure than the known error says. In our repeats of gradients over 0.3 × 10²¹ V/m² that passed our other checks, our DFT code's and VASP's sizes differed by over a quarter at 17 of 48 sites of Ni and 12 of 44 of Ir, against 4% of all others.", "At Pd, Te1, Te2 and Te3, a coarser mesh of k-points may change the gradient by up to a quarter, or by 0.04 × 10²¹ V/m² where it is small.", "Where the asymmetry is near 1, Vzz's sign and axis say little."]}, "run_times": {"this_property": ["Our DFT code, r²SCAN+rVV10 single point with electric field gradients, 2 runs (12 atoms): 22 s (360 k-points) and 36 s (770 k-points) on 16 vCPUs (AMD EPYC).", "Our DFT code, r²SCAN+rVV10 single point (12 atoms, 360 k-points): 28 s on 16 vCPUs (AMD EPYC).", "Together these used 23 vCPU-minutes."]}}